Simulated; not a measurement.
{"formula": "K2In2GeO6", "space_group": "C2/m", "property": "orbital make-up of the electronic states", "method": {"name": "r²SCAN, with Löwdin's projections of the states", "program": "our DFT code", "known_error": "In our tests on 61 crystals, our DFT code and VASP agreed within 0.05 eV on a centre and 1 point on a share nine times in ten, but another choice of orbitals often changes a share by 10 to 60% of itself, and typically moves a centre by 0.1 eV, or by 0.3 for an early metal's d and 0.7 for a metal's p."}, "notes": ["Our DFT code projects the states on free atoms' orbitals, made orthogonal by Löwdin's method, and our own script averages over energy, so counts and shares are approximate.", "A shell's centre is the mean energy of the middle 80% of its filled states, over all its element's atoms, and its marks are the means around their 10% and 90% points. Its count includes its share of the bonds, so a formally empty shell has one too.", "What a shell has below the lowest energy that is counted, as in the 2s bands of N, O and F, is left out, so its count can be short.", "Energies are from the valence-band top, and states are counted down to −12 eV, or −17 for K 3p, In 5s and Ge 4s. A shell may have gaps between its marks, so its centre is a mean and needn't be a level. Weight in a distant band can pull a mark far out, and the centre too.", "The shares of the highest filled and the lowest empty state are means over any states that are degenerate with them. Those within 0.3 eV can differ, since a flatter band nearby can outweigh that state.", "These states are calculated without spin–orbit coupling, which would split In 5p.", "The remaining notes are on the crystal's structure and ground state.", "The gap in r²SCAN is typically 20 to 30% too narrow, by our tests."], "caution": "Some of these results are doubtful; see the notes after them.", "structure": {"cell": {"a": 5.472, "b": 9.385, "c": 6.501, "beta": 106.6}, "sites": [["K", "4g", 0, 0.1694, 0], ["In", "4h", 0, 0.3346, 0.5], ["Ge", "2c", 0, 0, 0.5], ["O", "4i", 0.238, 0, 0.3305], ["O", "8j", 0.207, 0.151, 0.6712]], "relaxed_in": "r²SCAN", "starting_structure": "a calculated one from the Alexandria database"}, "values": {"filled_shells": {"K 3p": {"electrons_per_atom": 5.9, "centre_eV": -12.16, "lower_mark_eV": -12.7, "upper_mark_eV": -11.8}, "In 5s": {"electrons_per_atom": 0.6, "centre_eV": -4.33, "lower_mark_eV": -5.4, "upper_mark_eV": -3.4}, "In 5p": {"electrons_per_atom": 0.7, "centre_eV": -2.69, "lower_mark_eV": -4.3, "upper_mark_eV": -1.3}, "Ge 4s": {"electrons_per_atom": 0.7, "centre_eV": -6.67, "lower_mark_eV": -7.0, "upper_mark_eV": -6.3}, "Ge 4p": {"electrons_per_atom": 1.0, "centre_eV": -3.63, "lower_mark_eV": -4.2, "upper_mark_eV": -2.4}, "O 2p": {"electrons_per_atom": 5.0, "centre_eV": -1.85, "lower_mark_eV": -4.5, "upper_mark_eV": -0.3}}, "shares_within_0.3_eV_of_the_valence_band_top_percent": {"O 2p": 95, "the rest": 4}, "shares_within_0.3_eV_of_the_conduction_band_bottom_percent": {"In 5s": 18, "O 2p": 13, "Ge 4s": 5, "the rest": 64}, "shares_of_the_highest_filled_state_percent": {"O 2p": 96, "the rest": 3}, "shares_of_the_lowest_empty_state_percent": {"In 5s": 17, "O 2p": 10, "Ge 4s": 5, "the rest": 69}}, "ground_state": {"method": "r²SCAN", "program": "our DFT code", "energy_above_hull_meV_per_atom": 65, "magnetic_order": "none"}, "notes_on_the_results": {"notes": ["The highest energy at which K 3p holds most of the states is −11.74 eV, and the next band begins 4.65 eV above that.", "The rest of the states lies in shells that aren't named, such as most elements' outer s, or in no orbital, as between the atoms. At the conduction-band bottom it is so large that the named shells are a poor description. Most metals' empty p shells aren't projected on, so their neighbours' counts and shares take in part of that weight."]}, "run_times": {"this_property": ["Our DFT code, r²SCAN single point with density of states (11 atoms, 144 k-points, 1,296-point k-mesh for the density of states): 20 s on 16 vCPUs (Intel Xeon)."]}}